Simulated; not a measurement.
{"formula": "La3IrGa3", "space_group": "C2/m", "property": "orbital make-up of the electronic states", "method": {"name": "r²SCAN, with Löwdin's projections of the states", "program": "our DFT code", "known_error": "In our tests on 61 crystals, our DFT code and VASP agreed within 0.05 eV on a centre and 1 point on a share nine times in ten, but another choice of orbitals often changes a share by 10 to 60% of itself, and typically moves a centre by 0.1 eV, or by 0.3 for an early metal's d and 0.7 for a metal's p."}, "notes": ["Our DFT code projects the states on free atoms' orbitals, made orthogonal by Löwdin's method, and our own script averages over energy, so counts and shares are approximate.", "A shell's centre is the mean energy of the middle 80% of its filled states, over all its element's atoms, and its marks are the means around their 10% and 90% points. Its count includes its share of the bonds, so a formally empty shell has one too.", "Energies are from the Fermi level, and states are counted down to −12 eV, or −17 for La 5d, Ga 4s and Ga 4p. A shell may have gaps between its marks, so its centre is a mean and needn't be a level. Weight in a distant band can pull a mark far out, and the centre too.", "Densities of states are of both spins, and are converged to about 5%, except beside narrow peaks and in dips. Those at the Fermi level are averaged over about 0.1 eV, so beside a steep edge they take in its tail.", "The rest of the states lies in shells that aren't named, such as most elements' outer s, or in no orbital, as between the atoms. Most metals' empty p shells aren't projected on, so their neighbours' counts and shares take in part of that weight.", "The d shell of La is wide enough to take in part of the neighbours' states, so its weight in the filled states and at the Fermi level can be too high.", "The f shell of La is empty in the free atom, so its count is mixed in from other states, and its weight in the filled states and at the Fermi level depends much on the projection.", "These states are calculated without spin–orbit coupling, which would split Ir 5d."], "values": {"filled_shells": {"La 5d": {"electrons_per_atom": 2.1, "centre_eV": -1.85, "lower_mark_eV": -5.8, "upper_mark_eV": -0.3}, "La 4f": {"electrons_per_atom": 0.2, "centre_eV": -1.32, "lower_mark_eV": -4.0, "upper_mark_eV": -0.2}, "Ir 5d": {"electrons_per_atom": 8.0, "centre_eV": -2.56, "lower_mark_eV": -4.0, "upper_mark_eV": -1.3}, "Ga 4s": {"electrons_per_atom": 1.1, "centre_eV": -6.15, "lower_mark_eV": -7.8, "upper_mark_eV": -2.8}, "Ga 4p": {"electrons_per_atom": 2.1, "centre_eV": -1.93, "lower_mark_eV": -5.3, "upper_mark_eV": -0.3}}, "states_at_the_fermi_level_per_eV_per_atom": 0.79, "mean_states_per_eV_per_atom_in_ranges_from_the_fermi_level": {"−1.5 to 0 eV": 0.78, "−0.3 to 0 eV": 0.76, "0 to 0.3 eV": 0.77, "0 to 1.5 eV": 0.74}, "shares_at_the_fermi_level_percent": {"La 5d": 44, "Ga 4p": 32, "Ir 5d": 9, "La 4f": 5, "Ga 4s": 2, "the rest": 8}, "states_at_the_fermi_level_per_eV_per_atom_of_its_element": {"La 5d": 0.82, "La 4f": 0.098, "Ir 5d": 0.48, "Ga 4s": 0.03, "Ga 4p": 0.6}}, "structure": {"cell": {"a": 11.291, "b": 4.426, "c": 14.779, "beta": 107.49}, "sites": [["La", "4i", 0.0179, 0, 0.3863], ["La", "4i", 0.1114, 0, 0.9198], ["La", "4i", 0.2348, 0, 0.2384], ["Ir", "4i", 0.2616, 0, 0.6175], ["Ga", "4i", 0.3251, 0, 0.4634], ["Ga", "4i", 0.402, 0, 0.926], ["Ga", "4i", 0.4665, 0, 0.7663]], "relaxed_in": "r²SCAN", "starting_structure": "a calculated one from the Alexandria database"}, "ground_state": {"method": "r²SCAN", "program": "our DFT code", "energy_above_hull_meV_per_atom": 55, "magnetic_order": "none"}, "notes_on_the_results": {"notes": ["Within 1.5 eV of the Fermi level the density of states, per eV and atom and averaged over about 0.1 eV, is highest (1.08) at +0.50 eV. Within 1.5 eV of the Fermi level it is lowest (0.42) at +1.30 eV."]}, "run_times": {"this_property": ["Our DFT code, r²SCAN single point with density of states (14 atoms, 9×9×9 k-mesh, 16×16×16 k-mesh for the density of states): 4.0 min on 16 vCPUs (AMD EPYC)."]}}